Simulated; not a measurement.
{"formula": "ZnWO4", "space_group": "P2/c", "property": "relaxed structure and ground state", "method": {"name": "PBE", "program": "dft", "in_general": "The crystal is relaxed with density functional theory in a plane-wave PAW code, using PBE, a GGA functional, with spin. DFT starts from a learned potential's guess (PET-MAD or PET-OMat) where that lies near the starting structure, and from the starting structure too where the guess goes far. A few collinear magnetic orders are tried wherever a moment survives, and the relaxation keeps the starting symmetry unless such an order lowers it. All this is at 0 K, for perfectly ordered crystals, without zero-point energy, spin–orbit coupling, a Hubbard U or long-range dispersion forces."}, "values": {"volume_Å3_per_atom": 11.39, "density_g_per_cm3": 7.61, "formation_energy_eV_per_atom": -1.926, "band_gap_eV": 2.89, "least_direct_gap_eV": 2.92, "magnetic_order": "none"}, "structure": {"cell": {"a": 4.733, "b": 5.826, "c": 4.956, "beta": 90.93}, "sites": [["Zn", "2e", 0, 0.183, 0.25], ["W", "2f", 0.5, 0.6812, 0.25], ["O", "4g", 0.2447, 0.1275, 0.5964], ["O", "4g", 0.285, 0.3944, 0.0623]], "relaxed_in": "PBE", "starting_structure": "a measured one from the Crystallography Open Database", "before_relaxation": {"space_group": "P2/c", "cell": {"a": 4.699, "b": 5.729, "c": 4.937, "beta": 90.61}, "sites": [["Zn", "2e", 0, 0.184, 0.25], ["W", "2f", 0.5, 0.6826, 0.25], ["O", "4g", 0.2435, 0.1223, 0.6004], ["O", "4g", 0.2831, 0.3949, 0.0637]]}}, "measured": ["Measured at 293 K: a = 4.699 Å, b = 5.729 Å, c = 4.937 Å and β = 90.61° (Acta Chemica Scandinavica, 1999; COD 1520641). The relaxed volume is 2.8% larger. In the measured cell, the relaxed fractional coordinates put every atom within 0.04 Å of its measured place."], "notes_on_the_results": {"notes": ["Relaxed ZnWO₄: space group P2/c, 12 atoms in the primitive cell, 11.39 Å³ per atom, 7.61 g/cm³", "Neighbours: Zn has 6 O (2 at 2.06, 2 at 2.08 and 2 at 2.28 Å) [ZnO₆ octahedron, uneven bonds, angles 75 to 107°]. W has 6 O (2 at 1.80, 2 at 1.92 and 2 at 2.16 Å) [WO₆ octahedron, uneven bonds, angles 74 to 104°]. O1 has 1 W at 1.80 Å and 2 Zn at 2.08 and 2.28 Å. O2 has 2 W at 1.92 and 2.16 Å and 1 Zn at 2.06 Å. The shortest W–W distance is 3.26 Å, Zn–Zn 3.27 Å and Zn–W 3.49 Å.", "Formation energy: −1.926 eV per atom, from hcp Zn (space group P6_3/mmc), bcc W (space group Im-3m) and O₂ molecules.", "Magnetism: no moments survive from a start with parallel spins.", "Band gap (PBE): 2.89 eV, indirect, from a point near k = (0.24, 0.5, 0.41) to the zone-boundary point k = (0, 0.5, 0). The least direct gap is 2.92 eV, at the zone-boundary point k = (0, 0.5, 0). Here k is in the reciprocal axes of the conventional cell."]}, "run_times": {"this_calculation": ["PBE single point, 2 runs (12 atoms): 7 s (300 k-points) and 9 s (72 k-points, spin-polarised) on 4 vCPUs (Intel Xeon).", "PBE relaxation (12 atoms, 72 k-points, 9 steps): 23 s on 4 vCPUs (Intel Xeon).", "PBE single point with band energies, 3 runs (12 atoms, 72 k-points): from 5 s (bands at 25 k-points) to 10 s (bands at 139 k-points) on 4 vCPUs (Intel Xeon), summing to 22 s.", "Together these used 4.1 vCPU-minutes."]}}